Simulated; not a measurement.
{"formula": "MnPt2Se6", "space_group": "C2/m", "property": "relaxed structure and formation energy", "method": {"name": "r²SCAN+rVV10", "program": "dft", "known_error": "On layered crystals in our tests, it missed measured formation enthalpies by 0.08 eV per atom and volumes by 1.9% on average. Its competing phases and elements may have used any of our builds. Put on one zero, their energies agreed within 0.13 meV per atom in nine of ten, but about one magnetic run in fifty ended in another state."}, "notes": ["A learned potential took the relaxation's first steps, and DFT finished it. No distortion of lower symmetry was looked for, except any that an order of spins or orbitals brings, so the crystal may be unstable against one.", "The values with spin–orbit coupling rest on a further run, with no atom moved and the spins started along c. All the others leave it out.", "The hull is built from a list of measured and predicted phases of these elements, in the same method. Most of those were relaxed by a learned potential and then loosely by DFT, which in a few left the potential's cell as it was.", "In our tests the cohesive energies of 22 transition metals missed by 0.4 eV per atom on average, and a compound carries its elements' errors in proportion.", "A label such as Se1 counts that element's sites, in the structure's order.", "The formation energy is relative to antiferromagnetic δ-Mn (lower in r²SCAN+rVV10 than its usual form), fcc Pt and trigonal Se.", "Our list of phases has no other structure of this formula, so none was compared.", "Its gap is called direct or indirect in the zone of the magnetic cell, which is twice as large as the crystal's primitive cell and folds its bands.", "r²SCAN+rVV10 can choose the wrong magnetic order, or give one to a crystal that really has none."], "caution": "Some of these results are doubtful; see the notes after them.", "structure": {"cell": {"a": 15.724, "b": 3.65, "c": 7.182, "beta": 102.51}, "sites": [["Mn", "2a", 0, 0, 0], ["Pt", "4i", 0.3346, 0, 0.6686], ["Se", "4i", 0.1618, 0, 0.0905], ["Se", "4i", 0.1719, 0, 0.5721], ["Se", "4i", 0.4985, 0, 0.7618]], "relaxed_in": "r²SCAN+rVV10", "before_relaxation": {"source": "a calculated one from the Alexandria database", "space_group": "C2/m", "cell": {"a": 16.537, "b": 3.698, "c": 7.583, "beta": 106.04}, "sites": [["Mn", "2a", 0, 0, 0], ["Pt", "4i", 0.3348, 0, 0.6688], ["Se", "4i", 0.1565, 0, 0.0989], ["Se", "4i", 0.1759, 0, 0.5629], ["Se", "4i", 0.4949, 0, 0.7734]]}}, "values": {"formation_energy_eV_per_atom": -0.501, "energy_above_hull_meV_per_atom": 23, "cohesive_energy_eV_per_atom": 4.05, "band_gap_eV": 0.26, "gap_is_direct": false, "least_direct_gap_eV": 0.36, "density_g_per_cm3": 7.58, "volume_Å3_per_atom": 22.36, "magnetic_order": "antiferromagnetic", "kind_of_order_is_decided_in_this_method": true, "net_moment_μB_per_formula_unit": 0.0, "formation_energy_with_spin_orbit_eV_per_atom": -0.495, "band_gap_with_spin_orbit_eV": 0.19, "dimensions_of_bonding": 2, "is_polar": false, "nearest_neighbours_Å": {"Mn–Se": 2.49, "Pt–Se": 2.5}, "neighbours": {"Mn": "6 Se (2 at 2.49 and 4 at 2.50 Å) [MnSe₆ octahedron, angles 86 to 94°]", "Pt": "6 Se (3 at 2.50, 2 at 2.51 and 1 at 2.52 Å) [PtSe₆ octahedron, angles 86 to 94°]", "Se1": "1 Mn at 2.49 Å and 2 Pt at 2.51 Å", "Se2": "3 Pt at 2.50 Å", "Se3": "2 Mn at 2.50 Å and 1 Pt at 2.52 Å"}, "shortest_distances_of_other_pairs_Å": {"Mn–Pt": 3.62, "Mn–Mn": 3.65, "Pt–Pt": 3.65}, "lowest_mixture_of_other_formulas": [{"formula": "PtSe2", "space_group": "P-3m1", "share_of_atoms": 0.667, "formation_energy_eV_per_atom": -0.443, "structure_is_from": "the Materials Project"}, {"formula": "MnSe2", "space_group": "P-3m1", "share_of_atoms": 0.333, "formation_energy_eV_per_atom": -0.685, "structure_is_by_analogy": true}], "energy_above_that_mixture_meV_per_atom": 23}, "notes_on_the_results": {"notes": ["Through its 6 Se, Mn shares edges with 2 Mn and 4 Pt. Through its 6 Se, Pt shares edges with 2 Mn and 4 Pt.", "The strongest bonds, judged by their lengths, form layers, and the shortest contact between those is Se–Se at 3.76 Å.", "The MnSe₂ in the mixture lies 50 meV per atom below a measured form, which is in space group Pa-3 (COD 1010097).", "Spin–orbit coupling changes the gap by at most a third, and on average narrows the direct gaps by under a third of the least one, so the bands are taken not to be inverted by it. Its band edges weren't searched for again with spin–orbit coupling, so its gap with that may be too wide.", "Calculated moments can open a gap as narrow as this crystal's in one that is really a metal, as r²SCAN's do in TaSe₂, though a real gap may also be wider."]}, "run_times": {"relaxation_and_ground_state": ["The learned potential PET-OMat, first guess at the structure, which DFT may not use (9 atoms): 12 s on 4 vCPUs (Intel Xeon).", "r²SCAN+rVV10 single point, 13 runs (spin-polarised): from 10 s (9 atoms, 60 k-points) to 2.4 min (18 atoms, 96 k-points, light settings) on 4 vCPUs, summing to 10 min.", "r²SCAN+rVV10 single point, 2 runs (spin-polarised, light settings): 3 s (18 atoms, 96 k-points) and 5 s (36 atoms, 60 k-points) on one H100 GPU.", "r²SCAN+rVV10 single point, 4 runs (spin-polarised, light settings): from 12 s (18 atoms, 80 k-points) to 64 s (36 atoms, 60 k-points) on 16 vCPUs (AMD EPYC), summing to 2.3 min.", "r²SCAN+rVV10 relaxation, 2 runs (9 atoms, spin-polarised): 72 s (96 k-points, 8 steps) and 87 s (200 k-points, 5 steps) on 4 vCPUs (Intel Xeon).", "r²SCAN+rVV10 relaxation, 2 runs (spin-polarised): 34 s (9 atoms, 540 k-points, 2 steps) and 45 s (18 atoms, 300 k-points, 4 steps) on 16 vCPUs (AMD EPYC).", "r²SCAN+rVV10 relaxation (9 atoms, 600 k-points, spin-polarised, 2 steps): 4 s on one H100 GPU.", "r²SCAN+rVV10 single point with band energies, 2 runs (18 atoms, 300 k-points, spin-polarised): 55 s (bands at 11 k-points) and 1.7 min (bands at 112 k-points) on 16 vCPUs (AMD EPYC).", "r²SCAN+rVV10 single point with band energies, 2 runs (18 atoms, 300 k-points, bands at 30 k-points, spin-polarised): 5 s each on one H100 GPU.", "r²SCAN+rVV10 single point with band energies (18 atoms, 48 k-points, bands at 14 k-points, spin-polarised): 54 s on 4 vCPUs (Intel Xeon Platinum 8488C).", "r²SCAN+rVV10+SOC single point with band energies (18 atoms, 48 k-points, bands at 14 k-points): 3.6 min on 16 vCPUs (AMD EPYC).", "Together these used 3.6 vCPU-hours and 22 s of an H100."]}}